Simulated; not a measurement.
{"formula": "Y5Te4Se", "space_group": "I4/mmm", "property": "orbital make-up of the electronic states", "method": {"name": "r²SCAN+rVV10, with Löwdin's projections of the states", "program": "our DFT code", "known_error": "In our tests on 61 crystals, our DFT code and VASP agreed within 0.05 eV on a centre and 1 point on a share nine times in ten, but another choice of orbitals often changes a share by 10 to 60% of itself, and typically moves a centre by 0.1 eV, or by 0.3 for an early metal's d and 0.7 for a metal's p."}, "notes": ["Our DFT code projects the states on free atoms' orbitals, made orthogonal by Löwdin's method, and our own script averages over energy, so counts and shares are approximate.", "A shell's centre is the mean energy of the middle 80% of its filled states, over all its element's atoms, and its marks are the means around their 10% and 90% points. Its count includes its share of the bonds, so a formally empty shell has one too.", "Energies are from the Fermi level, and states are counted down to −17 eV. A shell may have gaps between its marks, so its centre is a mean and needn't be a level. Weight in a distant band can pull a mark far out, and the centre too.", "Densities of states are of both spins, and are converged to about 5%, except beside narrow peaks and in dips. Those at the Fermi level are averaged over about 0.1 eV, so beside a steep edge they take in its tail.", "The rest of the states lies in shells that aren't named, such as most elements' outer s, or in no orbital, as between the atoms. Most metals' empty p shells aren't projected on, so their neighbours' counts and shares take in part of that weight.", "The d shell of Y is wide enough to take in part of the neighbours' states, so its weight in the filled states and at the Fermi level can be too high.", "These states are calculated without spin–orbit coupling, which would split Se 4p and Te 5p."], "values": {"filled_shells": {"Y 4d": {"electrons_per_atom": 2.2, "centre_eV": -3.23, "lower_mark_eV": null, "upper_mark_eV": -0.3}, "Te 5s": {"electrons_per_atom": 1.6, "centre_eV": -12.7, "lower_mark_eV": -13.1, "upper_mark_eV": -12.1}, "Te 5p": {"electrons_per_atom": 4.5, "centre_eV": -4.37, "lower_mark_eV": -5.7, "upper_mark_eV": -3.3}, "Se 4p": {"electrons_per_atom": 4.6, "centre_eV": -5.31, "lower_mark_eV": -6.2, "upper_mark_eV": -4.4}}, "states_at_the_fermi_level_per_eV_per_atom": 0.45, "mean_states_per_eV_per_atom_in_ranges_from_the_fermi_level": {"−1.5 to 0 eV": 0.32, "−0.3 to 0 eV": 0.42, "0 to 0.3 eV": 0.51, "0 to 1.5 eV": 0.78}, "shares_at_the_fermi_level_percent": {"Y 4d": 82, "Te 5p": 8, "Se 4p": 1, "Te 5s": 1, "the rest": 9}, "states_at_the_fermi_level_per_eV_per_atom_of_its_element": {"Y 4d": 0.74, "Te 5s": 0.007, "Te 5p": 0.089, "Se 4p": 0.044}}, "structure": {"cell": {"a": 4.227, "c": 31.311}, "sites": [["Y", "2a", 0, 0, 0], ["Y", "4e", 0, 0, 0.2116], ["Y", "4e", 0, 0, 0.4125], ["Te", "4e", 0, 0, 0.1018], ["Te", "4e", 0, 0, 0.3098], ["Se", "2b", 0, 0, 0.5]], "relaxed_in": "r²SCAN+rVV10", "starting_structure": "a calculated one from the Alexandria database"}, "ground_state": {"method": "r²SCAN+rVV10", "program": "our DFT code", "energy_above_hull_meV_per_atom": 48, "magnetic_order": "none"}, "notes_on_the_results": {"notes": ["Part of Y 4d lies far down, among the s bands, which pull its lower mark down to −9.1 eV, so that isn't given as a value.", "Within 1.5 eV of the Fermi level the density of states, per eV and atom and averaged over about 0.1 eV, is highest (1.07) at +0.90 eV. Within 1.5 eV of the Fermi level it is lowest (0.12) at the lower end of that range."]}, "run_times": {"this_property": ["Our DFT code, r²SCAN+rVV10 single point with density of states (10 atoms, 9×9×9 k-mesh, 16×16×16 k-mesh for the density of states): 49 s on 16 vCPUs (AMD EPYC)."]}}